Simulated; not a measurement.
{"formula": "Zr5Sn3P", "space_group": "P6_3/mcm", "property": "pair of antisites", "of": {"defect": "Sn and Zr on each other's sites", "charge": 0}, "method": {"name": "r²SCAN supercell, relaxed in a fixed cell", "program": "dft", "known_error": "It wasn't checked against measurement; in our tests larger cells changed it by up to 0.52 eV, and may change it by more where the two atoms aren't neighbours or leave their sites."}, "notes": ["Two nearby atoms of unlike elements, from among Sn and Zr, were exchanged in a supercell of 54 atoms that repeats every 10.5 Å, and all atoms were relaxed in the fixed cell.", "An element's sites are numbered in the order in which the structure lists them.", "The values leave out spin–orbit coupling."], "structure": {"cell": {"a": 8.602, "c": 5.95}, "sites": [["Zr", "4d", "1/3", "2/3", 0], ["Zr", "6g", 0.25, 0, 0.25], ["Sn", "6g", 0.6004, 0, 0.25], ["P", "2b", 0, 0, 0]], "relaxed_in": "r²SCAN", "starting_structure": "a calculated one from the Materials Project"}, "values": {"energy_to_exchange_two_nearby_atoms_eV": 4.26}, "ground_state": {"method": "r²SCAN", "program": "dft", "energy_above_hull_meV_per_atom": 0, "magnetic_order": "none"}, "notes_on_the_results": {"notes": ["The cheapest pair is Sn–Zr1 (3.02 Å), whose exchange takes 4.26 eV.", "The mean distance to the atoms that were nearest to each site goes from 3.07 to 3.08 Å with Zr on Sn's site (1 Sn and 8 Zr, which end at 2.98 to 3.27 Å) and from 3.01 to 3.05 Å with Sn on Zr1's site (3 Zr and 5 Sn, which end at 2.88 to 3.18 Å).", "A learned potential (PET-OMat) gave DFT its first guess, and found no other low minimum by pushing the atoms around this pair, leaving aside any in which it goes back. Further pairs were relaxed only with that potential, which puts Sn–Zr2 (3.01 Å) and Sn–Zr2 (3.24 Å) higher, though it can misrank them."]}, "run_times": {"this_property": ["The learned potential PET-OMat, relaxations of a supercell with an antisite pair (54 atoms, 3 defect positions): 25 s on 16 vCPUs (AMD EPYC).", "r²SCAN relaxation in a fixed cell, 2 runs (54 atoms, 3×3×3 k-mesh): 71 s (4 steps) and 2.0 min (5 steps) on 16 vCPUs (AMD EPYC).", "r²SCAN single point, 4 runs: from 22 s (18 atoms, 384 k-points) to 4.2 min (54 atoms, 128 k-points) on 16 vCPUs (AMD EPYC), summing to 10 min.", "r²SCAN single point (18 atoms, 81 k-points): 17 s on 4 vCPUs (AMD EPYC).", "Together these used 3.7 vCPU-hours.", "Its runs, timed or not, include those on the perfect crystal."]}}